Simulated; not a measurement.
{"formula": "La3AgZn8", "space_group": "R3m", "property": "electric field gradients and quadrupole couplings", "method": {"name": "r²SCAN", "program": "dft", "known_error": "In our tests on 74 crystals, 83 quadrupole couplings of various elements lay typically 10% from the measured ones, and within 25% four times in five, though small ones can be far off."}, "notes": ["The gradients are for atoms at rest. Vzz is the tensor's principal value of largest size. A coupling is the size of eQVzz/h, for the isotope's tabulated quadrupole moment Q (Stone, IAEA, INDC(NDS)-0833, 2021). A site's number counts its element's sites in the structure's order.", "At Ag, Zn1, Zn2, Zn3 and Zn4, a coarser mesh of k-points may change the gradient by up to a quarter, or by 0.04 × 10²¹ V/m² where it is small."], "caution": "Some of these results are doubtful; see the notes after them.", "structure": {"cell": {"a": 5.484, "c": 27.422}, "sites": [["La", "3a", 0, 0, 0], ["La", "3a", 0, 0, 0.1272], ["La", "3a", 0, 0, 0.5075], ["Ag", "3a", 0, 0, 0.6292], ["Zn", "3a", 0, 0, 0.314], ["Zn", "3a", 0, 0, 0.8176], ["Zn", "9b", 0.166, 0.834, 0.9006], ["Zn", "9b", 0.1667, 0.8333, 0.3974]], "relaxed_in": "r²SCAN", "starting_structure": "a calculated one from the Alexandria database"}, "values": {"sites": {"La1": {"Vzz_1e21_V_per_m2": 2.43, "asymmetry": 0.0, "Vzz_axis": "along c (towards a neighbouring La)", "isotope": "139La", "quadrupole_coupling_size_MHz": 12.1, "highest_NQR_line_MHz": 2.59}, "La2": {"Vzz_1e21_V_per_m2": -4.0, "asymmetry": 0.0, "Vzz_axis": "along c (towards a neighbouring La)", "isotope": "139La", "quadrupole_coupling_size_MHz": 19.9, "highest_NQR_line_MHz": 4.27}, "La3": {"Vzz_1e21_V_per_m2": -6.72, "asymmetry": 0.0, "Vzz_axis": "along c (towards a neighbouring Ag)", "isotope": "139La", "quadrupole_coupling_size_MHz": 33.5, "highest_NQR_line_MHz": 7.17}, "Ag": {"Vzz_1e21_V_per_m2": 0.08, "asymmetry": 0.0}, "Zn1": {"Vzz_1e21_V_per_m2": -2.27, "asymmetry": 0.0, "isotope": "67Zn", "quadrupole_coupling_size_MHz": 6.7, "highest_NQR_line_MHz": 2.01}, "Zn2": {"Vzz_1e21_V_per_m2": 3.17, "asymmetry": 0.0, "isotope": "67Zn", "quadrupole_coupling_size_MHz": 9.35, "highest_NQR_line_MHz": 2.81}, "Zn3": {"Vzz_1e21_V_per_m2": 2.38, "asymmetry": 0.99, "isotope": "67Zn", "quadrupole_coupling_size_MHz": 7.01, "highest_NQR_line_MHz": 1.86}, "Zn4": {"Vzz_1e21_V_per_m2": -3.32, "asymmetry": 0.21, "isotope": "67Zn", "quadrupole_coupling_size_MHz": 9.78, "highest_NQR_line_MHz": 2.91}}}, "ground_state": {"method": "r²SCAN", "program": "dft", "energy_above_hull_meV_per_atom": 108, "magnetic_order": "none"}, "notes_on_the_results": {"notes": ["Where the asymmetry is near 1, Vzz's sign and axis say little."]}, "run_times": {"this_property": ["r²SCAN single point with electric field gradients (12 atoms, 864 k-points): 22 s on 16 vCPUs (AMD EPYC).", "r²SCAN single point with electric field gradients (12 atoms, 400 k-points): 39 s on 4 vCPUs (AMD EPYC).", "Together these used 8.5 vCPU-minutes."]}}